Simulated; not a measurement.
{"step": "CH2C(CH2)OH* → CH2C(CH)OH* + H*", "face": "Ni(111)", "about": "Part of a network of reactions for the thermal atomic layer deposition of Ni on itself. The slab was cut from the crystal at rev-vdW-DF2's lattice (a = 3.497 Å), and is 6.1 Å thick, with its lowest 50% of atoms held. It's a magnet in rev-vdW-DF2, with up to 0.7 μB on an atom, and the learned potentials that proposed its structures take no spin. In rev-vdW-DF2's tests of this slab with Cl, CO and an adatom, a finer k-mesh than the energies' moved an energy of adsorption by up to 0.01 eV (0.8%), a wider cell (where the site was the same) by 0.007 eV (0.4%), and more held layers by 0.01 eV (0.6%), where the percentages are of those energies' mean size. r²SCAN+rVV10 makes the clean slab a stronger magnet than rev-vdW-DF2 does (0.81 μB an atom against 0.65), and can stand apart on it: counted from CH₄ and H₂, it puts a C atom 0.48 eV higher, against at most 0.13 on the pure metals without spin.", "method": "Plane-wave PAW DFT in our DFT code. rev-vdW-DF2 made the structures and vibrations, from starts that learned potentials proposed, and r²SCAN+rVV10, optB88-vdW and RPBE are single points on those structures. optB88-vdW is close kin to rev-vdW-DF2, so their agreement shows little, and RPBE has no dispersion, so it binds large fragments too weakly. A star marks what is adsorbed. Each fragment is alone in its cell on a clean face, where a film that grows is crowded and rough. Energies are electronic, with no zero-point energy unless they say so. The slab is Ni64, with its lowest 32 atoms held, in a cell of 0.85 nm² by 22.5 Å, with a dipole correction. Its k-mesh is 2×2 shifted for structures and 3×3 shifted for energies, which are extrapolated from a Gaussian smearing of 0.2 eV. Each energy had a search for lower electronic states. rev-vdW-DF2's also tested for a magnet, and the other methods have spin only where it found one. Wavenumbers are with the slab held still, so by the reduced mass the stretch of a bond to one of its atoms is too low, by up to about half where that atom is much the lighter. Reactants and products are each at their lowest found, and apart, from runs that aren't among those timed here. Atoms count as bonded within 1.22 times the sum of their covalent radii plus 0.1 Å, and hollows of different stacking aren't told apart.", "search": "The learned potential PET-MAD began 18 scans and 40 guesses with the bonds half made, and refined the lowest, which it also tried at 24 other places. Another learned potential climbed from 32 copies of the lowest tops. DFT tried 3 of the lowest paths, and a lower one may exist. Moves between sites and conformers are taken to be faster than the step. One calculator jumped between all these structures, which is the likely cause of any warning on its trajectory's energy.", "known_errors": ["Against 15 barriers of small molecules on Ru, Rh, Ir and NiAl, derived from measurements (three are those of functionals that match molecular beams, one of them RPBE), the mean absolute error was 0.41 eV (46% of the mean size) in rev-vdW-DF2, 0.50 (55%) in r²SCAN+rVV10, 0.35 (39%) in optB88-vdW and 0.16 (18%) in RPBE. On average rev-vdW-DF2 put the 7 from the gas 0.56 eV (77%) too low, the 5 splittings on the surface 0.29 eV (31%) too low and the 3 recombinations 0.28 eV (22%) too high. In rev-vdW-DF2, 29 differences between them of over 0.2 eV (0.87 on average) were 58% off, and 86% had the right sign. So rev-vdW-DF2 missed our pass mark (0.2 eV and 25%, with differences under 50% off and 85% right in sign). RPBE met it. Trends between faces are barely tested. No measured case had a halogen, a precursor or a large ligand, or was on Mo or a silicide.", "A random 162 steps were searched again on PET-MAD alone, about three times as hard and from another seed. In rev-vdW-DF2 its top was over 0.1 eV lower (about 14% of a typical barrier) in 24, and that much higher in 11. Only 10 of the lower ones were converged saddles that lead to the products, and those were at most 0.5 eV lower.", "As a test of the program alone, VASP made r²SCAN+rVV10 single points on the same structures for 1099 steps of smaller fragments without spin. Its barriers differed from our DFT code's by a mean 0.004 eV (0.6% of their mean size), and by at most 0.03."], "outcome": "The top is a saddle that was converged on DFT's forces, with a negative curvature along its mode. DFT relaxations from its two sides gave the structures before and after it. Those could stop at 0.05 eV/Å, so either may be a shelf and no true minimum.", "top_above_the_reactants_eV": {"rev-vdW-DF2": 0.52, "r²SCAN+rVV10": 0.58, "optB88-vdW": 0.57, "RPBE": 0.57, "range": "0.06 eV, 11% of their mean size (0.06 eV without RPBE)"}, "reaction_energy_eV": {"rev-vdW-DF2": -0.1, "r²SCAN+rVV10": -0.07, "optB88-vdW": -0.06, "RPBE": -0.07, "range": "0.04 eV, of values near zero (0.04 eV without RPBE)", "signs": "agree"}, "rates": {"about": "By transition-state theory, at kT/h over the highest in free energy of the top and the two sides, with no tunnelling, diffusion or count of equivalent paths. Where two fragments meet, a constant is per site, and is to be multiplied by both coverages. The adsorbate's atoms vibrate harmonically on a rigid slab, with imaginary modes and those under 50 cm⁻¹ raised to that, which understates the entropy of what is loosely bound.", "°C": [200, 300, 400], "forward": {"rev-vdW-DF2_zero_point_change_to_the_top_eV": -0.13, "rev-vdW-DF2_prefactor_over_the_top_at_300_°C_per_s": "7.4e+12", "log10_rate_constant_per_s": {"rev-vdW-DF2": [8.7, 9.5, 10.0], "r²SCAN+rVV10": [8.1, 9.0, 9.6], "optB88-vdW": [8.1, 9.0, 9.6], "RPBE": [8.2, 9.0, 9.7], "range": [0.6, 0.5, 0.4], "range_without_RPBE": [0.6, 0.5, 0.4]}}, "backward": {"rev-vdW-DF2_zero_point_change_to_the_top_eV": -0.03, "rev-vdW-DF2_prefactor_over_the_top_at_300_°C_per_s": "1.7e+13", "log10_rate_constant_per_s": {"rev-vdW-DF2": [6.8, 8.0, 8.9], "r²SCAN+rVV10": [6.6, 7.8, 8.6], "optB88-vdW": [6.8, 7.9, 8.8], "RPBE": [6.7, 7.9, 8.8], "range": [0.2, 0.2, 0.3], "range_without_RPBE": [0.2, 0.2, 0.3]}}}, "in_rev-vdW-DF2": {"apart": {"CH2C(CH2)OH*": "C to 3 Ni (×2); C to 1 Ni", "CH2C(CH)OH*": "C to 3 Ni (×2); C to 1 Ni", "H*": "H to 3 Ni"}, "along_the_path": {"before": {"eV_against_the_top_on_the_structures_mesh": -0.53, "parting_C5–H7_Å": 1.14, "bonded": "C to 3 Ni (×2); C to 1 Ni"}, "top": {"eV_against_the_top_on_the_structures_mesh": 0.0, "parting_C5–H7_Å": 1.73, "bonded": "C to 3 Ni (×2); C to 1 Ni; H to 1 Ni"}, "after": {"eV_against_the_top_on_the_structures_mesh": -0.59, "parting_C5–H7_Å": 2.88, "bonded": "C to 3 Ni (×2); C to 1 Ni; H to 3 Ni"}}, "at_the_top": {"bonds_to_the_slab_Å": {"C1–Ni(s)": [2.1, 2.24, 2.27], "C4–Ni(s)": [2.02], "C5–Ni(s)": [1.91, 2.08, 2.15], "H7–Ni(s)": [1.49]}, "own_bonds_Å": {"C1–H2": 1.1, "C1–H3": 1.14, "C1–C4": 1.45, "C4–C5": 1.44, "C5–H6": 1.11, "C4–O8": 1.36, "O8–H9": 0.98}, "bader_charge_e": -0.48, "bader_charges_e": {"C1": -0.25, "H2": 0.07, "H3": 0.04, "C4": 0.47, "C5": -0.32, "H6": 0.05, "H7": -0.04, "O8": -1.06, "H9": 0.56}, "work_function_eV": {"clean": 5.33, "with_it": 4.63}, "d_band_centre_of_the_bonded_atoms_when_clean_eV": -1.46, "moment_of_the_cell_μB": {"clean": 41.45, "with_it": 40.03}, "largest_move_of_a_slab_atom_Å": 0.11, "wavenumbers_cm-1": "802i 85 119 182 238 255 323 359 418 490 535 588 629 758 849 993 1013 1084 1136 1264 1326 1390 1851 2575 2868 2954 3586", "structure_Å": "C1 0.00 0.00 1.70; H2 0.01 -0.95 2.26; H3 0.99 0.53 1.86; C4 -1.13 0.85 2.04; C5 -1.27 2.18 1.50; H6 -1.87 2.86 2.14; H7 0.26 2.99 1.53; O8 -1.98 0.37 2.98; H9 -2.83 0.86 2.93; Ni(s) 1.13 0.59 0.03; Ni(s) -1.45 0.60 0.06; Ni(s) -0.15 -1.52 0.06; Ni(s) -0.14 2.82 0.10; Ni(s) -2.65 2.77 0.05"}}, "run_times": ["a search for a fragment's poses with the learned potential PET-MAD (73 atoms): 442 s on 16 vCPUs (AMD EPYC).", "a search for a step's saddles with the learned potential PET-MAD (73 atoms): 973 s on 16 vCPUs (AMD EPYC).", "rev-vdW-DF2 search for a saddle and its ends in our DFT code, with the learned potential PET-MAD choosing the steps (73 atoms): 1,236 s on 16 vCPUs (AMD EPYC).", "rev-vdW-DF2 relaxation of a slab in our DFT code (64 atoms): 78 s on 16 vCPUs (AMD EPYC).", "rev-vdW-DF2 single point on a slab in our DFT code, with a search for lower electronic states, 3 runs (64 to 73 atoms): 145 to 979 s each on 16 vCPUs (AMD EPYC, Intel Xeon).", "r²SCAN+rVV10 single point on a slab in our DFT code, with a search for lower electronic states, 2 runs (64 to 73 atoms): 475 to 550 s each on 16 vCPUs (AMD EPYC, Intel Xeon).", "optB88-vdW single point on a slab in our DFT code, with a search for lower electronic states, 2 runs (64 to 73 atoms): 158 to 219 s each on 16 vCPUs (AMD EPYC).", "RPBE single point on a slab in our DFT code, with a search for lower electronic states, 2 runs (64 to 73 atoms): 135 to 316 s each on 16 vCPUs (AMD EPYC, Intel Xeon).", "searches for saddles and their ends with a learned potential, and not DFT (73 atoms): 15 s on one shared H100.", "rev-vdW-DF2 force constants of an adsorbate by finite differences in our DFT code, 2 runs (73 atoms): 829 to 1,649 s each on 16 vCPUs (Intel Xeon)."]}